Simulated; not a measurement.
{"formula": "Ca2Pt2Cd", "space_group": "Immm", "property": "phonon-limited electrical resistivity", "method": {"name": "Harmonic phonons and their coupling to the electrons by linear response in PBEsol, with spin–orbit coupling, and then the Boltzmann equation, whose result our own script scales to the converged plasma energy", "program": "dft", "known_error": "In our tests on 16 heavy metals it gave 0.6 to 1.3 times the measured resistivities, and typically 0.85 times."}, "notes": ["The mesh of phonons stands for a supercell 12 Å wide. The electrons' smearing of 0.4 eV, with which the phonons were calculated, can hide a weak charge-density wave. For the sums over the Fermi surface, the phonons and their coupling were interpolated onto a much denser mesh.", "The resistivity that is given without an axis is the inverse of the conductivity's mean over directions, the mean free path is a mean too, and the plasma energy a root mean square.", "In our tests on 19 superconductors, which were without spin–orbit coupling, λ in PBEsol missed the value inferred from experiment by a factor of 1.4 on average.", "It's in PBEsol since we don't run r²SCAN's linear response with spin–orbit coupling."], "caution": "Some of these results are doubtful; see the notes after them.", "structure": {"cell": {"a": 4.442, "b": 5.88, "c": 8.524}, "sites": [["Ca", "4i", 0, 0, 0.2987], ["Pt", "4g", 0, 0.2745, 0], ["Cd", "2b", 0, 0.5, 0.5]], "relaxed_in": "r²SCAN", "starting_structure": "a calculated one from the Materials Project"}, "values": {"resistivity_300K_microohm_cm": 12, "resistivity_by_axis_300K_microohm_cm": {"a": 9.5, "b": 14, "c": 15}, "resistivity_rise_300K_percent_per_K": 0.35, "resistivity_77K_microohm_cm": 2.4, "resistivity_of_8nm_wire_along_best_of_three_axes_300K_microohm_cm": 21, "current_weighted_mean_free_path_300K_nm": 14, "drude_lifetime_300K_fs": 19, "electronic_thermal_conductivity_by_wiedemann_franz_300K_W_per_m_K": 59, "plasma_energy_eV": 4.6, "plasma_energy_by_axis_eV": {"a": 5.4, "b": 4.4, "c": 4.0}, "root_mean_square_fermi_speed_1e6_m_per_s": 0.65, "states_of_both_spins_at_fermi_level_per_eV_per_atom": 0.42, "electron_phonon_coupling_lambda": 0.23, "transport_electron_phonon_coupling": 0.22, "phonon_energy_below_which_half_of_the_transport_coupling_lies_meV": 10, "phonon_energy_below_which_half_of_the_resistivity_at_77K_lies_meV": 9.3}, "ground_state": {"method": "r²SCAN", "program": "dft", "energy_above_hull_meV_per_atom": 0, "magnetic_order": "none"}, "notes_on_the_results": {"notes": ["The values aren't for the structure given, but for the one to which it relaxes again in PBEsol without spin–orbit coupling, where its volume is 2.4% smaller.", "In μΩ cm, the resistivity is 1207 times the transport coupling, λ_tr, over the square of the plasma energy in eV, times 0.98 for how fully 300 K excites the phonons, and times 1.00 for the rest: the current favours the states that scatter least, and the bands change within kT of the Fermi level. The rise with temperature and the value at 77 K are by Ziman's formula, which at 77 K lay 10 to 80% above the full Boltzmann equation in our tests.", "The wire is a square one along a, the best of three directions at right angles, whose walls scatter every electron diffusely. Wires in other directions may differ: in our two tests on cubic metals, they gave up to 7% more in NiAl, and about twice as much in ReO₃.", "The mean free path isn't scaled to the converged plasma energy, and its convergence with the mesh for the Fermi surface wasn't checked. With an eighth of the points on the mesh for the Fermi surface, the resistivity comes out within 1%, and the wire's differs by 1%. The full mesh's density of states is within 3% of the converged one. The phonons' own mesh wasn't refined. At q = (0, 0.5, 0.5) and q = (0.5, 0, 0.5) in the reciprocal axes of the cell that is given, where a distortion would double the primitive cell, the phonons are merely interpolated, so an instability there could be missed."]}, "run_times": {"this_property": ["PBEsol single point, 2 runs (5 atoms): 9 s (75 k-points) and 18 s (864 k-points) on 4 vCPUs.", "PBEsol relaxation (5 atoms, 432 k-points, 6 steps): 29 s on 4 vCPUs (AMD EPYC).", "PBEsol+SOC DFPT electron–phonon coupling with its ground state, Boltzmann resistivity and Eliashberg equations (5 atoms, 432 k-points, 16-point q-mesh, 8,192-point fine k- and q-mesh): 4.5 h on 60 vCPUs (Intel Xeon).", "Together these used 270 vCPU-hours."]}}